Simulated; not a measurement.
{"formula": "Rb4TlBr6", "space_group": "P4/mnc", "property": "plasma frequency and Fermi velocity", "method": {"name": "r²SCAN+rVV10", "program": "The DFT code and BoltzTraP2 26.3.1", "known_error": "In our tests on 28 metals, its plasma frequencies missed the measured ones by 13% in the median and were mostly too high, most of all in the magnets Fe and FeSn, at 1.7 and 2.6 times the measured."}, "notes": ["BoltzTraP2 interpolated the bands from 84 irreducible k-points. The sums over the Fermi surface are at 300 K, without spin–orbit coupling. The plasma frequency is Drude's, unscreened. All electrons are taken to have one mean free path λ, which isn't calculated. Correlations that make electrons heavier are left out."], "caution": "Some of these results are doubtful; see the notes after them.", "structure": {"cell": {"a": 9.187, "c": 8.971}, "sites": [["Rb", "8g", 0.1546, 0.6546, 0.25], ["Tl", "2a", 0, 0, 0], ["Br", "4e", 0, 0, 0.318], ["Br", "8h", 0.122, 0.3219, 0]], "relaxed_in": "r²SCAN+rVV10", "starting_structure": "a calculated one from the Alexandria database"}, "values": {"plasma_frequency_eV": 1.9, "rms_fermi_velocity_1e5_m_per_s": 6.01, "resistivity_times_mean_free_path_1e-16_ohm_m2": 81.4, "lowest_plasma_frequency_eV": 0.19, "highest_plasma_frequency_eV": 3.29, "resistivity_times_mean_free_path_along_best_axis_1e-16_ohm_m2": 27.3, "resistivity_times_mean_free_path_along_worst_axis_1e-16_ohm_m2": null}, "ground_state": {"method": "r²SCAN+rVV10", "program": "dft", "energy_above_hull_meV_per_atom": 29, "magnetic_order": "none"}, "notes_on_the_results": {"notes": ["The plasma frequency is 0.19 eV in the ab plane and 3.29 along c, with a root mean square of 1.90. On their own k-mesh, these sums have 0.13 states per eV and atom at the Fermi level.", "The resistivity times λ is 8300 × 10⁻¹⁶ Ω m² in the ab plane and 27.3 along c, with a harmonic mean of 81.4. A product of over 999 isn't given as a value, since it is only rough, and the k-mesh's noise can make it far too low.", "A plasma frequency under 0.2 eV may be mostly the k-mesh's noise.", "Its free electrons move almost only along one direction. Such a metal often opens a gap by a Peierls distortion, which needs a larger cell or less symmetry than the relaxation allows.", "The remaining notes are on the crystal's structure and ground state.", "The ground state's Fermi level lies about 0.7 eV above a gap of about 0.8 eV, with 2 electrons between them for every 22 atoms, and about 0.5 eV below a gap of about 3.5 eV, with 2 holes between them for every 22 atoms."]}, "run_times": {"this_property": ["r²SCAN+rVV10 single point with band energies, 5 runs (22 atoms, 54 k-points): from 14 s (bands at 18 k-points) to 92 s (bands at 320 k-points) on 16 vCPUs, summing to 2.9 min.", "BoltzTraP2, band interpolation and Boltzmann transport, 3 runs (22 atoms, 2 bands): from 2 s (18 irreducible k-points) to 2 s (84 irreducible k-points) on 4 vCPUs (Intel Xeon), summing to 6 s.", "Together these used 46 vCPU-minutes."]}}